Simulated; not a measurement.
{"formula": "KHICl", "space_group": "Pm", "property": "band gap", "method": {"name": "HSE06, without phonons or spin–orbit coupling, but for the values that name the coupling", "program": "dft"}, "notes": ["The change that spin–orbit coupling makes to the gap is from HSE06 made self-consistent with it."], "values": {"band_gap_eV": 4.99, "gap_type": "direct", "valence_top_at": "Γ", "conduction_bottom_at": "Γ", "least_direct_gap_eV": 4.99, "band_gap_with_spin_orbit_eV": 4.73, "least_direct_gap_with_spin_orbit_eV": 4.73}, "structure": {"cell": {"a": 4.782, "b": 4.591, "c": 6.5, "beta": 99.71}, "sites": [["K", "1a", 0, 0, 0], ["H", "1b", 0.1542, 0.5, 0.5172], ["I", "1b", 0.4577, 0.5, 0.8286], ["Cl", "1b", 0.9532, 0.5, 0.3441]], "relaxed_in": "r²SCAN+rVV10", "starting_structure": "a calculated one from the Alexandria database"}, "ground_state": {"method": "r²SCAN+rVV10", "program": "dft", "energy_above_hull_meV_per_atom": 57, "band_gap_eV": 4.44, "band_gap_with_spin_orbit_eV": 4.2, "magnetic_order": "none"}, "notes_on_the_results": {"on_the_method": {"known_error": "In our tests on ten ionic halides to which it gave 4 to 6 eV, HSE06 was 1.1 to 2.6 eV narrower than the measured band gap."}}, "run_times": {"this_property": ["HSE06 single point with band energies (4 atoms, 40 k-points, bands at 5 k-points): 7 s on 16 vCPUs (Intel Xeon).", "HSE06 single point (4 atoms, 30 k-points): 7 s on 16 vCPUs (Intel Xeon).", "HSE06+SOC single point (4 atoms, 30 k-points): 22 s on 16 vCPUs (Intel Xeon).", "Together these used 9.6 vCPU-minutes."]}}